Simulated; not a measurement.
{"formula": "CsRb2Ca2Cl7", "space_group": "I4/mmm", "property": "Bader charges", "method": {"name": "r²SCAN+rVV10, with Bader's analysis of the density", "program": "our DFT code", "known_error": "In our tests on over 100 crystals, our DFT code's and VASP's mean charges of an element differed by 0.01 e in the median, and by about 0.3 e at most, in perchlorates, where our DFT code's match a calculation with all the electrons."}, "notes": ["A Bader charge is not an oxidation state: in a salt it's usually smaller, and in an alloy it also counts how the atoms share the space.", "Our own script averages the atoms' charges, and gives any maximum of the density on a bond between two like atoms of a non-metal or metalloid to those atoms.", "The remaining notes are on the crystal's structure and ground state.", "The gap of a halide in r²SCAN+rVV10 is typically 25 to 35% too narrow, by our tests."], "structure": {"cell": {"a": 5.328, "c": 26.97}, "sites": [["Cs", "2a", 0, 0, 0], ["Rb", "4e", 0, 0, 0.1823], ["Ca", "4e", 0, 0, 0.3991], ["Cl", "2b", 0, 0, 0.5], ["Cl", "4e", 0, 0, 0.3004], ["Cl", "8g", 0, 0.5, 0.0981]], "relaxed_in": "r²SCAN+rVV10", "starting_structure": "a calculated one from the Alexandria database"}, "values": {"mean_charges_e": {"Cs": 0.88, "Rb": 0.88, "Ca": 1.58, "Cl": -0.83}, "mean_basin_volumes_Å3": {"Cs": 38.4, "Rb": 30.2, "Ca": 12.4, "Cl": 35.4}}, "ground_state": {"method": "r²SCAN+rVV10", "program": "our DFT code", "energy_above_hull_meV_per_atom": 13, "magnetic_order": "none"}, "notes_on_the_results": {"notes": ["The basins leave out 3% of the cell, where the density is under 0.001 electrons per bohr³."]}, "run_times": {"this_property": ["Our DFT code, r²SCAN+rVV10 single point with Bader charges (12 atoms, 100 k-points): 36 s on 4 vCPUs (Intel Xeon)."]}}